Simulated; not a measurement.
{"material": "YZn on AlN(10-10)", "family": "contacts to nitride semiconductors", "design": {"semiconductor": "AlN", "face": "(10-10)", "contact": "YZn"}, "name": "YZn on AlN(10-10)", "semiconductor": "AlN", "semiconductor_face": "(10-10)", "contact": "YZn", "contact_structure": "relaxed from COD 1541248", "contact_space_group": "Pm-3m", "spin": "none, so any magnetic order is left out", "terminating_element": null, "segregated_element": null, "method": "Periodic cells of alternating semiconductor and contact, each with two interfaces and its own orientation of the contact, which takes the strain. The learned potential PET-MAD chose each cell's endings and arrangement. Our DFT code then relaxed all but the semiconductor's middle in r²SCAN (PAW, 480 eV). A barrier joins r²SCAN's Fermi level to the bulk's HSE06 band edges through the electrostatic potential in that middle, with spin–orbit coupling in the valence edge. It and the interface energy are means of the cell's two interfaces. The interface energy is against the bulk semiconductor and the strained contact, whose strain energy is the learned potential's, at the chemical potentials given, which are in the middle of any range that is left free, and against the pure element for any added atoms. That with no reservoir has each cell at the potentials that favour it least, of those that the two crystals allow. A relaxation has settled once its forces are under 0.12 eV/Å and the next step promises under 0.03 eV, or once they are under 0.35 eV/Å and two steps have gained under 0.03 eV.", "check_against_measurements": {"summary": "This method failed its comparison with measurements on such contacts. Against published electron barriers of 13 contacts on GaN and AlN, it was 1.16 eV off (root mean square), though studies of n-type and p-type layers differ by more than that among themselves. Within one study, the difference between two contacts was 1.00 eV off, which is worse than the 0.42 eV of predicting none. AlGaN₂, BN, most compounds and interface energies are unchecked. That comparison came before the search was made to favour stoichiometric faces, and a rerun of most of its cases was still worse than predicting none. The calculated gaps of GaN and AlN are 3.15 and 5.61 eV, against a measured 3.43 (Liu et al., MRS Proceedings) and 6.02 (Physical Review B 82, 075208, 2010). So these values are this method's, and aren't known to be a real contact's.", "properties": {}}, "notes": ["with one cell, the barrier is that of the arrangement found, and another search could give a different one", "every interface is clean and at 0 K; the search lets the outer 3 to 4 Å of each crystal mix, which for a reactive metal can take up most or all of the contact, as that may be only 11 Å thick", "the search is short and can miss the lowest arrangement, and the barriers have no image lowering or band bending", "the k-mesh is shifted to leave out the zone's centre, so states at a band's very edge aren't sampled; a negative barrier means that the Fermi level lies in the band, and its size is rough", "VASP supplied the band edges' small steps from the k-mesh to the true extrema, and the spin–orbit shift", "in choosing the cells, any more or less N than a stoichiometric face has was priced at whichever end of the semiconductor's range of chemical potentials favours it least"], "electron_barrier_eV": 2.42, "hole_barrier_eV": 3.18, "hse06_band_gap_eV": 5.61, "interface_energy_J_per_m2": 1.37, "interface_energy_with_no_reservoir_J_per_m2": 1.51, "values_are": "means over the cells", "cells_without_a_result": 0, "barrier_standard_error_eV": 0.27, "barrier_standard_error_is": "from the 0.27 eV by which such a contact's cells usually scatter", "chemical_potentials_against_the_elements_eV": {"Al": -1.63, "N": -1.63, "Y": -0.41, "Zn": -0.41}, "cells": [{"contact_face": "(111)", "contact_strains_percent": [6.7, -1.4], "area_angstrom2": 46.3, "formula": "Al54N54Y14Zn12", "electron_barrier_eV": 2.42, "hole_barrier_eV": 3.18, "interface_energy_J_per_m2": 1.37, "k_mesh": [6, 4, 1], "largest_force_eV_per_angstrom": 0.106, "relaxation_settled": true, "thickest_mixed_layer_angstrom": 0.0, "contact_atoms": 26, "contact_atoms_over_3.6_angstrom_from_the_semiconductors": 18, "structure_from_the_learned_potential": {"lattice_angstrom": [[0.0, 4.974, 0.0], [-9.318, 0.0, 0.0], [4.627, 2.492, 38.398]], "species": ["Zn", "Zn", "Y", "Y", "Zn", "Zn", "Y", "Y", "Al", "Al", "N", "Al", "N", "N", "Al", "N", "N", "N", "Al", "Al", "Al", "N", "Al", "Al", "N", "N", "N", "N", "N", "Al", "Al", "Al", "Al", "N", "Al", "N", "Al", "N", "Al", "N", "Al", "N", "Al", "N", "Al", "N", "Al", "N", "Al", "N", "Al", "N", "Al", "N", "Al", "N", "Al", "N", "Al", "N", "Al", "N", "Al", "N", "Al", "N", "Al", "N", "Al", "N", "Al", "N", "Al", "N", "Al", "N", "Al", "N", "Al", "N", "Al", "N", "Al", "N", "Al", "N", "Al", "N", "Al", "N", "Al", "N", "Al", "Al", "Al", "N", "N", "N", "N", "N", "Al", "Al", "N", "Al", "Al", "Al", "N", "N", "N", "Al", "N", "N", "Al", "N", "Al", "Al", "Y", "Y", "Zn", "Zn", "Y", "Y", "Zn", "Zn", "Y", "Y", "Zn", "Zn", "Y", "Y", "Zn", "Zn", "Y", "Y"], "cartesian_positions_angstrom": [[-3.032, 0.25, -16.21], [-7.826, 2.736, -16.096], [-4.727, 2.74, -15.332], [-9.301, 0.246, -15.087], [-6.236, 0.254, -14.141], [-3.574, 0.284, -13.806], [-1.882, 2.722, -13.084], [-7.591, 2.716, -13.028], [-0.01, 4.976, -11.294], [-6.23, 4.964, -11.267], [-9.317, 3.044, -11.266], [-3.094, 4.961, -11.225], [-6.293, 3.073, -11.2], [-3.023, 3.066, -11.18], [-4.662, 2.498, -10.404], [-4.673, 0.592, -10.393], [-7.787, 0.599, -10.346], [-1.529, 0.596, -10.331], [-1.514, 2.487, -10.215], [-7.792, 2.49, -10.205], [-4.665, 4.977, -8.554], [-4.661, 3.076, -8.579], [-7.77, 4.982, -8.508], [-1.548, 4.979, -8.502], [-1.536, 3.088, -8.479], [-7.78, 3.091, -8.475], [-3.115, 0.597, -7.651], [-6.209, 0.599, -7.649], [0.0, 0.6, -7.623], [-3.125, 2.498, -7.627], [-6.192, 2.499, -7.623], [-0.001, 2.492, -7.57], [-6.209, 0.014, -5.829], [-6.208, 3.087, -5.842], [-3.109, 0.014, -5.83], [-3.11, 3.086, -5.844], [0.001, 0.012, -5.811], [0.0, 3.092, -5.814], [-7.765, 2.501, -4.931], [-7.765, 0.602, -4.931], [-4.659, 2.501, -4.931], [-4.659, 0.602, -4.931], [-1.553, 2.501, -4.931], [-1.553, 0.602, -4.931], [-4.659, 0.014, -3.138], [-4.659, 3.089, -3.138], [-1.553, 0.014, -3.138], [-1.553, 3.089, -3.138], [-7.765, 0.014, -3.138], [-7.765, 3.089, -3.138], [-6.212, 2.501, -2.242], [-6.212, 0.602, -2.242], [-3.106, 2.501, -2.242], [-3.106, 0.602, -2.242], [0.0, 2.501, -2.242], [0.0, 0.602, -2.242], [-3.106, 0.014, -0.448], [-3.106, 3.089, -0.448], [0.0, 0.014, -0.448], [0.0, 3.089, -0.448], [-6.212, 0.014, -0.448], [-6.212, 3.089, -0.448], [-4.659, 2.501, 0.448], [-4.659, 0.602, 0.448], [-1.553, 2.501, 0.448], [-1.553, 0.602, 0.448], [-7.765, 2.501, 0.448], [-7.765, 0.602, 0.448], [-1.553, 0.014, 2.242], [-1.553, 3.089, 2.242], [-7.765, 0.014, 2.242], [-7.765, 3.089, 2.242], [-4.659, 0.014, 2.242], [-4.659, 3.089, 2.242], [-3.106, 2.501, 3.138], [-3.106, 0.602, 3.138], [0.0, 2.501, 3.138], [0.0, 0.602, 3.138], [-6.212, 2.501, 3.138], [-6.212, 0.602, 3.138], [0.0, 0.014, 4.931], [0.0, 3.089, 4.931], [-6.212, 0.014, 4.931], [-6.212, 3.089, 4.931], [-3.106, 0.014, 4.931], [-3.106, 3.089, 4.931], [-1.553, 2.5, 5.811], [-1.553, 0.606, 5.814], [-7.761, 2.501, 5.83], [-7.762, 0.6, 5.844], [-4.661, 2.501, 5.829], [-4.663, 0.601, 5.842], [-1.552, 4.981, 7.57], [-4.678, 4.986, 7.622], [-7.745, 4.986, 7.627], [-1.554, 3.089, 7.623], [-4.662, 3.086, 7.648], [-7.756, 3.085, 7.651], [-3.092, 0.606, 8.475], [-0.017, 0.604, 8.479], [-0.005, 2.494, 8.502], [-3.1, 2.497, 8.508], [-6.21, 0.59, 8.578], [-6.205, 2.492, 8.554], [-3.077, 4.976, 10.205], [-0.039, 4.975, 10.215], [-0.023, 3.084, 10.331], [-3.084, 3.086, 10.348], [-6.196, 3.08, 10.393], [-6.207, 4.985, 10.403], [-7.847, 0.581, 11.179], [-4.578, 0.585, 11.2], [-7.776, 2.475, 11.221], [-1.554, 0.559, 11.267], [-4.642, 2.475, 11.267], [-1.541, 2.488, 11.292], [-3.279, 0.224, 13.025], [-8.983, 0.231, 13.082], [-7.274, 2.761, 13.804], [-4.617, 2.739, 14.149], [-1.567, 2.732, 15.087], [-6.134, 0.249, 15.332], [-3.028, 0.252, 16.092], [-7.828, 2.732, 16.206], [-0.025, 0.246, 17.1], [-4.621, 2.738, 17.202], [-1.549, 2.735, 18.14], [-6.198, 0.252, 18.273], [-7.777, 2.737, 19.195], [-3.117, 0.25, 19.197], [-0.028, 0.255, 20.123], [-4.678, 2.739, 20.26], [-6.208, 0.252, 21.292], [-1.617, 2.741, 21.199]]}, "structure_relaxed_in_r2scan": {"lattice_angstrom": [[0.0, 4.974, 0.0], [-9.318, 0.0, 0.0], [4.564, 2.517, 38.329]], "species": ["Zn", "Zn", "Y", "Y", "Zn", "Zn", "Y", "Y", "Al", "Al", "N", "Al", "N", "N", "Al", "N", "N", "N", "Al", "Al", "Al", "N", "Al", "Al", "N", "N", "N", "N", "N", "Al", "Al", "Al", "Al", "N", "Al", "N", "Al", "N", "Al", "N", "Al", "N", "Al", "N", "Al", "N", "Al", "N", "Al", "N", "Al", "N", "Al", "N", "Al", "N", "Al", "N", "Al", "N", "Al", "N", "Al", "N", "Al", "N", "Al", "N", "Al", "N", "Al", "N", "Al", "N", "Al", "N", "Al", "N", "Al", "N", "Al", "N", "Al", "N", "Al", "N", "Al", "N", "Al", "N", "Al", "N", "Al", "Al", "Al", "N", "N", "N", "N", "N", "Al", "Al", "N", "Al", "Al", "Al", "N", "N", "N", "Al", "N", "N", "Al", "N", "Al", "Al", "Y", "Y", "Zn", "Zn", "Y", "Y", "Zn", "Zn", "Y", "Y", "Zn", "Zn", "Y", "Y", "Zn", "Zn", "Y", "Y"], "cartesian_positions_angstrom": [[-2.994, 0.18, -16.213], [-7.753, 2.672, -16.015], [-4.662, 2.666, -15.308], [-9.25, 0.183, -15.03], [-6.156, 0.179, -14.109], [-3.4, 0.211, -13.859], [-1.827, 2.63, -13.036], [-7.56, 2.588, -12.984], [-0.015, 4.995, -11.325], [-6.227, 4.963, -11.278], [-9.321, 3.071, -11.248], [-3.098, 4.965, -11.25], [-6.291, 3.087, -11.162], [-3.03, 3.082, -11.158], [-4.662, 2.501, -10.406], [-4.67, 0.593, -10.386], [-7.788, 0.621, -10.352], [-1.54, 0.615, -10.331], [-1.52, 2.504, -10.209], [-7.801, 2.51, -10.199], [-4.664, 4.98, -8.568], [-4.661, 3.08, -8.561], [-7.773, 4.998, -8.529], [-1.55, 4.994, -8.521], [-1.539, 3.102, -8.462], [-7.783, 3.106, -8.459], [-3.116, 0.602, -7.645], [-6.21, 0.604, -7.647], [-0.001, 0.612, -7.62], [-3.127, 2.504, -7.629], [-6.194, 2.505, -7.628], [-0.003, 2.504, -7.572], [-6.21, 0.016, -5.838], [-6.209, 3.089, -5.834], [-3.109, 0.016, -5.838], [-3.109, 3.088, -5.835], [0.0, 0.016, -5.821], [-0.0, 3.096, -5.804], [-7.765, 2.501, -4.931], [-7.765, 0.602, -4.931], [-4.659, 2.501, -4.931], [-4.659, 0.602, -4.931], [-1.553, 2.501, -4.931], [-1.553, 0.602, -4.931], [-4.659, 0.014, -3.138], [-4.659, 3.089, -3.138], [-1.553, 0.014, -3.138], [-1.553, 3.089, -3.138], [-7.765, 0.014, -3.138], [-7.765, 3.089, -3.138], [-6.212, 2.501, -2.242], [-6.212, 0.602, -2.242], [-3.106, 2.501, -2.242], [-3.106, 0.602, -2.242], [0.0, 2.501, -2.242], [0.0, 0.602, -2.242], [-3.106, 0.014, -0.448], [-3.106, 3.089, -0.448], [0.0, 0.014, -0.448], [0.0, 3.089, -0.448], [-6.212, 0.014, -0.448], [-6.212, 3.089, -0.448], [-4.659, 2.501, 0.448], [-4.659, 0.602, 0.448], [-1.553, 2.501, 0.448], [-1.553, 0.602, 0.448], [-7.765, 2.501, 0.448], [-7.765, 0.602, 0.448], [-1.553, 0.014, 2.242], [-1.553, 3.089, 2.242], [-7.765, 0.014, 2.242], [-7.765, 3.089, 2.242], [-4.659, 0.014, 2.242], [-4.659, 3.089, 2.242], [-3.106, 2.501, 3.138], [-3.106, 0.602, 3.138], [0.0, 2.501, 3.138], [0.0, 0.602, 3.138], [-6.212, 2.501, 3.138], [-6.212, 0.602, 3.138], [0.0, 0.014, 4.931], [0.0, 3.089, 4.931], [-6.212, 0.014, 4.931], [-6.212, 3.089, 4.931], [-3.106, 0.014, 4.931], [-3.106, 3.089, 4.931], [-1.553, 2.503, 5.821], [-1.553, 0.609, 5.804], [-7.761, 2.503, 5.838], [-7.761, 0.602, 5.835], [-4.66, 2.503, 5.839], [-4.662, 0.602, 5.834], [-1.549, 4.991, 7.572], [-4.675, 4.993, 7.628], [-7.743, 4.991, 7.63], [-1.551, 3.099, 7.62], [-4.659, 3.092, 7.647], [-7.754, 3.09, 7.646], [-3.087, 0.62, 8.46], [-0.013, 0.616, 8.464], [-0.001, 2.508, 8.521], [-3.097, 2.512, 8.529], [-6.208, 0.594, 8.561], [-6.205, 2.495, 8.569], [-3.068, 4.999, 10.2], [-0.032, 4.992, 10.211], [-0.011, 3.104, 10.331], [-3.08, 3.11, 10.352], [-6.198, 3.082, 10.387], [-6.206, 4.991, 10.407], [-7.838, 0.599, 11.159], [-4.577, 0.603, 11.163], [-7.77, 2.482, 11.25], [-1.548, 0.587, 11.249], [-4.641, 2.48, 11.279], [-1.536, 2.511, 11.324], [-3.303, 0.116, 12.986], [-9.034, 0.157, 13.04], [-7.46, 2.709, 13.859], [-4.704, 2.679, 14.112], [-1.605, 2.686, 15.032], [-6.192, 0.197, 15.313], [-3.098, 0.204, 16.019], [-7.858, 2.688, 16.214], [-0.077, 0.202, 17.012], [-4.61, 2.694, 17.156], [-1.502, 2.691, 18.11], [-6.154, 0.203, 18.268], [-7.799, 2.691, 19.165], [-3.141, 0.215, 19.166], [-0.123, 0.207, 20.067], [-4.78, 2.696, 20.221], [-6.209, 0.21, 21.321], [-1.673, 2.701, 21.177]]}}], "notes_on_the_results": {"notes": ["the search could add or remove atoms at the chemical potentials given, as if from a reservoir, and the interface energy includes what that gained; had the two crystals been their only source, with pure elements left over, the same cells would give 1.51 J/m², or less if those elements reacted in turn"]}, "run_times": ["structure search with the learned potential PET-MAD (134 atoms): 530 s on 16 vCPUs (Intel Xeon).", "r²SCAN relaxation in our DFT code (134 atoms): 276 s on 16 vCPUs (Intel Xeon).", "r²SCAN single point in our DFT code (134 atoms): 543 s on 16 vCPUs (Intel Xeon)."]}